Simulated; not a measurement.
{"series": "the passivants of one N vacancy (at N253, a vacancy of N) in a stack of Si₃N₄ on the polar faces of Al₀.₂₅Ga₀.₇₅N, by the passivant", "what_changes": "the passivant", "about": "These values are gathered from the members' own records, and the series may have further members that aren't given here. A pair of members is compared in the methods that have both. The methods disagree on it if two put it in opposite orders, each by more than any stated margin, and it's otherwise too close to tell if one is within that margin. Signs are counted likewise. A percentage is null where the mean size is within the margin. Agreement between methods doesn't show that they're right.", "quantities": [{"quantity": "the binding energy against the free atoms or radicals, in eV, with the Fermi level at mid-gap in Al₀.₂₅Ga₀.₇₅N", "methods_and_checks": ["Plane-wave PAW DFT, with waves that fade out about a cutoff of 510 eV and end at 561, the one k-point (¼, ¼, ¼) and 0.01 eV of Gaussian smearing. The meta-GGA r²SCAN and the screened hybrid HSE06 each relaxed all the atoms, at a fixed lattice. The learned potential PET-MAD proposed the forms. Each defect is in its lowest held charge, and a group such as OH is whole unless a note says otherwise. A layer's band edges are calculated apart, in the same functional on a k-mesh, and lined up by the potential at its inner atoms. They are the bulk material's, and lack a thin layer's confinement, though a monolayer's are those of the lone sheet. A crystal's have r²SCAN's shift from spin–orbit coupling, which nothing else has, and a glass's lie in the tails of its bands. Against 10 measured activation energies of H₂'s reaction with dangling bonds and of the H's loss, with zero-point terms, HSE06 was 0.35 eV off on average (16% of their size). That missed our marks, but beat predicting no change between like cases. The others' mean misses were: HISS 0.36 eV (17%), r²SCAN 0.39 eV (18%). At the Si and Ge of a channel, its barriers counted from H₂ in the gas were on average 0.33 eV too low (21%), and its energies to free an H atom 0.48 eV too high (18%). Some of the measured barriers count from H₂ dissolved in the oxide, which could move that first error by 0.1 eV (6%) either way. Those are all in Si, SiGe, SiC or SiO₂, and no other material's, passivant's or step's energy was checked. r²SCAN's anharmonic X–H stretches were on average 2.6% from 12 measured ones, some of them on free surfaces. That failed our check, as it did no better between like cases than predicting no change. Against 10 measured levels of dangling bonds at Si and SiC under SiO₂, HSE06 was 0.58 eV off on average (28% of the gap). That failed our check, as it did no better between like cases than predicting no change. On Si its +1/0 levels were on average 0.31 eV too low (28%), and its 0/−1 levels 0.13 eV too high (12%). On SiC those of a C adatom over a second-layer C, which may not be the measured centre, were 2.01 eV too high (62%). On the hollow site, which was tried afterwards, its +1/0 level was 0.43 eV too low (13%), and its 0/−1 level 0.92 eV too high (28%). Against 46 measured levels of main-group defects in bulk crystals, placed in the middle of such stacks' channels, HSE06 gave a value for 43, and was 0.13 eV off on average (7% of the gap). That missed our marks, but beat predicting no change between like cases. Against 24 measured levels of transition metals placed likewise, HSE06 was 0.18 eV off on average (13% of the gap). That passed our check. Against 9 measured levels in insulators, which are less surely assigned, HSE06 gave a value for 7, and was 0.54 eV off on average (8% of the insulator's calculated gap), mostly too low. That missed our marks, but beat predicting no change between like cases. Against 36 measured valence offsets at insulators, HSE06 was 0.73 eV off on average (36% of their size), mostly too low. That missed our marks, but beat predicting no change between like cases. HSE06's isotropic hyperfine couplings were a median of 22% from 9 measured ones. That missed our marks, but beat predicting no change between like cases. For Si₃N₄ on the polar faces of Al₀.₂₅Ga₀.₇₅N, the HSE06 barrier for holes from Al₀.₂₅Ga₀.₇₅N into amorphous Si₃N₄, at its (0001) face, is 0.83 eV (19% of the latter layer's calculated gap) under one laboratory's measurement. For Si₃N₄ on the polar faces of Al₀.₂₅Ga₀.₇₅N, the HSE06 barrier for electrons from Al₀.₂₅Ga₀.₇₅N into amorphous Si₃N₄, at its (0001) face, is 0.70 eV (94%) over one laboratory's measurement. At the nitride's K centre (a dangling bond on Si with three N behind it), HSE06 had the neutral's spin on that Si, as measured, at 6 of 6 sites, and the measured negative U at 2 of 6 sites (with no value at 1). The mean of its two levels was 1.22 eV too low (27% of the gap). This is no independent check. "], "members": [{"member": "2 F", "note": "At mid-gap HSE06 has the charge +1 when bare, and +1 with the passivant.", "HSE06": 9.95, "HISS": 10.46, "r²SCAN": 10.43}, {"member": "2 H", "note": "At mid-gap HSE06 has the charge +1 when bare, and +1 with the passivant. With the passivant: In HSE06's charge +3 one of the stack's own H atoms has left its bond (N151–H152), which makes another defect. Its energy and levels include that reaction.", "HSE06": 5.38, "HISS": 5.68, "r²SCAN": 5.49}, {"member": "Cl", "note": "At mid-gap HSE06 has the charge +1 when bare, and +2 with the passivant. With the passivant: In HSE06 these atoms have left their sites in the clean stack, by up to 1.5 Å: in charge 0, Cl293. The energies and levels of such a charge include that rearrangement. With the passivant: In charge 0 the atoms ended in different forms in HSE06 and r²SCAN, so part of their difference is one of structure.", "HSE06": 2.83, "HISS": 3.1, "r²SCAN": 2.81}, {"member": "F", "note": "At mid-gap HSE06 has the charge +1 when bare, and +2 with the passivant.", "HSE06": 5.4, "HISS": 5.62, "r²SCAN": 5.41}, {"member": "H", "note": "At mid-gap HSE06 has the charge +1 when bare, and +2 with the passivant. In HSE06's charge +4 the passivant has left the vacancy's neighbours, and bonds only to N269. That charge's energies and levels are those of the open vacancy with the passivant beside it. In HSE06's charge +3 the passivant has left the vacancy's neighbours, and bonds only to N269. That charge's energies and levels are those of the open vacancy with the passivant beside it. In HSE06's charge +2 the passivant has left the vacancy's neighbours, and bonds only to N276. That charge's energies and levels are those of the open vacancy with the passivant beside it. In HSE06's charge +1 the passivant has left the vacancy's neighbours, and bonds only to N276. That charge's energies and levels are those of the open vacancy with the passivant beside it. With the passivant: In charge +2 the atoms ended in different forms in HSE06 and r²SCAN, so part of their difference is one of structure.", "HSE06": 2.71, "HISS": 2.73, "r²SCAN": 2.54}, {"member": "H and F", "note": "At mid-gap HSE06 has the charge +1 when bare, and +1 with the passivant.", "HSE06": 7.81, "HISS": 8.23, "r²SCAN": 8.09}, {"member": "O", "note": "At mid-gap HSE06 has the charge +1 when bare, and +1 with the passivant.", "HSE06": 8.7, "HISS": 9.06, "r²SCAN": 8.91}, {"member": "OH", "note": "At mid-gap HSE06 has the charge +1 when bare, and +2 with the passivant. In HSE06's charge +2 the group has come apart, as H294 has left it. In HSE06's charge +1 the group has come apart, as H294 has left it. In HSE06's charge 0 the group has come apart, as H294 has left it. With the passivant: In HSE06's charge 0 one of the stack's own H atoms has left its bond (N155–H156), which makes another defect. Its energy and levels include that reaction.", "HSE06": 6.45, "HISS": 6.86, "r²SCAN": 6.39}], "agreement": {"margin": 0.05, "all methods": {"on_each_member's_sign": {"agree": 8, "disagree": 0}, "on_each_pair's_order": {"agree": 27, "disagree": 0, "too_close_to_tell": 1}}, "HISS against HSE06": {"on_each_member's_sign": {"agree": 8, "disagree": 0}, "on_each_pair's_order": {"agree": 27, "disagree": 0, "too_close_to_tell": 1}, "mean_difference": 0.314, "mean_absolute_difference_as_percent_of_the_mean_size": 5.1, "mean_absolute_difference_in_changes_between_members_as_percent_of_their_mean_size": 5.6}, "r²SCAN against HSE06": {"on_each_member's_sign": {"agree": 8, "disagree": 0}, "on_each_pair's_order": {"agree": 27, "disagree": 0, "too_close_to_tell": 1}, "mean_difference": 0.105, "mean_absolute_difference_as_percent_of_the_mean_size": 2.7, "mean_absolute_difference_in_changes_between_members_as_percent_of_their_mean_size": 8.0}}}, {"quantity": "the energy that passivation takes up, in eV, with atoms exchanged with their elements and the Fermi level at mid-gap in Al₀.₂₅Ga₀.₇₅N", "methods_and_checks": ["Plane-wave PAW DFT, with waves that fade out about a cutoff of 510 eV and end at 561, the one k-point (¼, ¼, ¼) and 0.01 eV of Gaussian smearing. The meta-GGA r²SCAN and the screened hybrid HSE06 each relaxed all the atoms, at a fixed lattice. The learned potential PET-MAD proposed the forms. Each defect is in its lowest held charge, and a group such as OH is whole unless a note says otherwise. A layer's band edges are calculated apart, in the same functional on a k-mesh, and lined up by the potential at its inner atoms. They are the bulk material's, and lack a thin layer's confinement, though a monolayer's are those of the lone sheet. A crystal's have r²SCAN's shift from spin–orbit coupling, which nothing else has, and a glass's lie in the tails of its bands. Against 10 measured activation energies of H₂'s reaction with dangling bonds and of the H's loss, with zero-point terms, HSE06 was 0.35 eV off on average (16% of their size). That missed our marks, but beat predicting no change between like cases. The others' mean misses were: HISS 0.36 eV (17%), r²SCAN 0.39 eV (18%). At the Si and Ge of a channel, its barriers counted from H₂ in the gas were on average 0.33 eV too low (21%), and its energies to free an H atom 0.48 eV too high (18%). Some of the measured barriers count from H₂ dissolved in the oxide, which could move that first error by 0.1 eV (6%) either way. Those are all in Si, SiGe, SiC or SiO₂, and no other material's, passivant's or step's energy was checked. r²SCAN's anharmonic X–H stretches were on average 2.6% from 12 measured ones, some of them on free surfaces. That failed our check, as it did no better between like cases than predicting no change. Against 10 measured levels of dangling bonds at Si and SiC under SiO₂, HSE06 was 0.58 eV off on average (28% of the gap). That failed our check, as it did no better between like cases than predicting no change. On Si its +1/0 levels were on average 0.31 eV too low (28%), and its 0/−1 levels 0.13 eV too high (12%). On SiC those of a C adatom over a second-layer C, which may not be the measured centre, were 2.01 eV too high (62%). On the hollow site, which was tried afterwards, its +1/0 level was 0.43 eV too low (13%), and its 0/−1 level 0.92 eV too high (28%). Against 46 measured levels of main-group defects in bulk crystals, placed in the middle of such stacks' channels, HSE06 gave a value for 43, and was 0.13 eV off on average (7% of the gap). That missed our marks, but beat predicting no change between like cases. Against 24 measured levels of transition metals placed likewise, HSE06 was 0.18 eV off on average (13% of the gap). That passed our check. Against 9 measured levels in insulators, which are less surely assigned, HSE06 gave a value for 7, and was 0.54 eV off on average (8% of the insulator's calculated gap), mostly too low. That missed our marks, but beat predicting no change between like cases. Against 36 measured valence offsets at insulators, HSE06 was 0.73 eV off on average (36% of their size), mostly too low. That missed our marks, but beat predicting no change between like cases. HSE06's isotropic hyperfine couplings were a median of 22% from 9 measured ones. That missed our marks, but beat predicting no change between like cases. For Si₃N₄ on the polar faces of Al₀.₂₅Ga₀.₇₅N, the HSE06 barrier for holes from Al₀.₂₅Ga₀.₇₅N into amorphous Si₃N₄, at its (0001) face, is 0.83 eV (19% of the latter layer's calculated gap) under one laboratory's measurement. For Si₃N₄ on the polar faces of Al₀.₂₅Ga₀.₇₅N, the HSE06 barrier for electrons from Al₀.₂₅Ga₀.₇₅N into amorphous Si₃N₄, at its (0001) face, is 0.70 eV (94%) over one laboratory's measurement. At the nitride's K centre (a dangling bond on Si with three N behind it), HSE06 had the neutral's spin on that Si, as measured, at 6 of 6 sites, and the measured negative U at 2 of 6 sites (with no value at 1). The mean of its two levels was 1.22 eV too low (27% of the gap). This is no independent check. "], "members": [{"member": "2 F", "note": "At mid-gap HSE06 has the charge +1 when bare, and +1 with the passivant.", "HSE06": -8.4, "HISS": -9.17, "r²SCAN": -8.71}, {"member": "2 H", "note": "At mid-gap HSE06 has the charge +1 when bare, and +1 with the passivant. With the passivant: In HSE06's charge +3 one of the stack's own H atoms has left its bond (N151–H152), which makes another defect. Its energy and levels include that reaction.", "HSE06": -0.85, "HISS": -1.16, "r²SCAN": -0.82}, {"member": "Cl", "note": "At mid-gap HSE06 has the charge +1 when bare, and +2 with the passivant. With the passivant: In HSE06 these atoms have left their sites in the clean stack, by up to 1.5 Å: in charge 0, Cl293. The energies and levels of such a charge include that rearrangement. With the passivant: In charge 0 the atoms ended in different forms in HSE06 and r²SCAN, so part of their difference is one of structure.", "HSE06": -1.53, "HISS": -1.9, "r²SCAN": -1.52}, {"member": "F", "note": "At mid-gap HSE06 has the charge +1 when bare, and +2 with the passivant.", "HSE06": -4.63, "HISS": -4.97, "r²SCAN": -4.56}, {"member": "H", "note": "At mid-gap HSE06 has the charge +1 when bare, and +2 with the passivant. In HSE06's charge +4 the passivant has left the vacancy's neighbours, and bonds only to N269. That charge's energies and levels are those of the open vacancy with the passivant beside it. In HSE06's charge +3 the passivant has left the vacancy's neighbours, and bonds only to N269. That charge's energies and levels are those of the open vacancy with the passivant beside it. In HSE06's charge +2 the passivant has left the vacancy's neighbours, and bonds only to N276. That charge's energies and levels are those of the open vacancy with the passivant beside it. In HSE06's charge +1 the passivant has left the vacancy's neighbours, and bonds only to N276. That charge's energies and levels are those of the open vacancy with the passivant beside it. With the passivant: In charge +2 the atoms ended in different forms in HSE06 and r²SCAN, so part of their difference is one of structure.", "HSE06": -0.45, "HISS": -0.47, "r²SCAN": -0.21}, {"member": "H and F", "note": "At mid-gap HSE06 has the charge +1 when bare, and +1 with the passivant.", "HSE06": -4.76, "HISS": -5.32, "r²SCAN": -4.9}, {"member": "O", "note": "At mid-gap HSE06 has the charge +1 when bare, and +1 with the passivant.", "HSE06": -5.98, "HISS": -6.53, "r²SCAN": -6.09}, {"member": "OH", "note": "At mid-gap HSE06 has the charge +1 when bare, and +2 with the passivant. In HSE06's charge +2 the group has come apart, as H294 has left it. In HSE06's charge +1 the group has come apart, as H294 has left it. In HSE06's charge 0 the group has come apart, as H294 has left it. With the passivant: In HSE06's charge 0 one of the stack's own H atoms has left its bond (N155–H156), which makes another defect. Its energy and levels include that reaction.", "HSE06": -6.06, "HISS": -6.63, "r²SCAN": -5.94}], "agreement": {"margin": 0.05, "all methods": {"on_each_member's_sign": {"agree": 8, "disagree": 0}, "on_each_pair's_order": {"agree": 27, "disagree": 1}}, "HISS against HSE06": {"on_each_member's_sign": {"agree": 8, "disagree": 0}, "on_each_pair's_order": {"agree": 28, "disagree": 0}, "mean_difference": -0.436, "mean_absolute_difference_as_percent_of_the_mean_size": 10.7, "mean_absolute_difference_in_changes_between_members_as_percent_of_their_mean_size": 7.8}, "r²SCAN against HSE06": {"on_each_member's_sign": {"agree": 8, "disagree": 0}, "on_each_pair's_order": {"agree": 27, "disagree": 1}, "mean_difference": -0.0113, "mean_absolute_difference_as_percent_of_the_mean_size": 3.2, "mean_absolute_difference_in_changes_between_members_as_percent_of_their_mean_size": 6.0}}}, {"quantity": "the level +3/+2 with the passivant, in eV over the valence edge of Al₀.₂₅Ga₀.₇₅N", "methods_and_checks": ["Plane-wave PAW DFT, with waves that fade out about a cutoff of 510 eV and end at 561, the one k-point (¼, ¼, ¼) and 0.01 eV of Gaussian smearing. The meta-GGA r²SCAN and the screened hybrid HSE06 each relaxed all the atoms, at a fixed lattice. The learned potential PET-MAD proposed the forms. Each defect is in its lowest held charge, and a group such as OH is whole unless a note says otherwise. A layer's band edges are calculated apart, in the same functional on a k-mesh, and lined up by the potential at its inner atoms. They are the bulk material's, and lack a thin layer's confinement, though a monolayer's are those of the lone sheet. A crystal's have r²SCAN's shift from spin–orbit coupling, which nothing else has, and a glass's lie in the tails of its bands. Against 10 measured activation energies of H₂'s reaction with dangling bonds and of the H's loss, with zero-point terms, HSE06 was 0.35 eV off on average (16% of their size). That missed our marks, but beat predicting no change between like cases. The others' mean misses were: HISS 0.36 eV (17%), r²SCAN 0.39 eV (18%). At the Si and Ge of a channel, its barriers counted from H₂ in the gas were on average 0.33 eV too low (21%), and its energies to free an H atom 0.48 eV too high (18%). Some of the measured barriers count from H₂ dissolved in the oxide, which could move that first error by 0.1 eV (6%) either way. Those are all in Si, SiGe, SiC or SiO₂, and no other material's, passivant's or step's energy was checked. r²SCAN's anharmonic X–H stretches were on average 2.6% from 12 measured ones, some of them on free surfaces. That failed our check, as it did no better between like cases than predicting no change. Against 10 measured levels of dangling bonds at Si and SiC under SiO₂, HSE06 was 0.58 eV off on average (28% of the gap). That failed our check, as it did no better between like cases than predicting no change. On Si its +1/0 levels were on average 0.31 eV too low (28%), and its 0/−1 levels 0.13 eV too high (12%). On SiC those of a C adatom over a second-layer C, which may not be the measured centre, were 2.01 eV too high (62%). On the hollow site, which was tried afterwards, its +1/0 level was 0.43 eV too low (13%), and its 0/−1 level 0.92 eV too high (28%). Against 46 measured levels of main-group defects in bulk crystals, placed in the middle of such stacks' channels, HSE06 gave a value for 43, and was 0.13 eV off on average (7% of the gap). That missed our marks, but beat predicting no change between like cases. Against 24 measured levels of transition metals placed likewise, HSE06 was 0.18 eV off on average (13% of the gap). That passed our check. Against 9 measured levels in insulators, which are less surely assigned, HSE06 gave a value for 7, and was 0.54 eV off on average (8% of the insulator's calculated gap), mostly too low. That missed our marks, but beat predicting no change between like cases. Against 36 measured valence offsets at insulators, HSE06 was 0.73 eV off on average (36% of their size), mostly too low. That missed our marks, but beat predicting no change between like cases. HSE06's isotropic hyperfine couplings were a median of 22% from 9 measured ones. That missed our marks, but beat predicting no change between like cases. For Si₃N₄ on the polar faces of Al₀.₂₅Ga₀.₇₅N, the HSE06 barrier for holes from Al₀.₂₅Ga₀.₇₅N into amorphous Si₃N₄, at its (0001) face, is 0.83 eV (19% of the latter layer's calculated gap) under one laboratory's measurement. For Si₃N₄ on the polar faces of Al₀.₂₅Ga₀.₇₅N, the HSE06 barrier for electrons from Al₀.₂₅Ga₀.₇₅N into amorphous Si₃N₄, at its (0001) face, is 0.70 eV (94%) over one laboratory's measurement. At the nitride's K centre (a dangling bond on Si with three N behind it), HSE06 had the neutral's spin on that Si, as measured, at 6 of 6 sites, and the measured negative U at 2 of 6 sites (with no value at 1). The mean of its two levels was 1.22 eV too low (27% of the gap). This is no independent check. "], "members": [{"member": "2 H", "note": "In HSE06 these two charges are never the lowest together. With the passivant: In HSE06's charge +3 one of the stack's own H atoms has left its bond (N151–H152), which makes another defect. Its energy and levels include that reaction.", "HSE06": 2.08, "HISS": 2.5, "TASK": 1.73, "r²SCAN": 1.5}, {"member": "H", "note": "In HSE06 these two charges are never the lowest together. In HSE06's charge +4 the passivant has left the vacancy's neighbours, and bonds only to N269. That charge's energies and levels are those of the open vacancy with the passivant beside it. In HSE06's charge +3 the passivant has left the vacancy's neighbours, and bonds only to N269. That charge's energies and levels are those of the open vacancy with the passivant beside it. In HSE06's charge +2 the passivant has left the vacancy's neighbours, and bonds only to N276. That charge's energies and levels are those of the open vacancy with the passivant beside it. In HSE06's charge +1 the passivant has left the vacancy's neighbours, and bonds only to N276. That charge's energies and levels are those of the open vacancy with the passivant beside it. With the passivant: In charge +2 the atoms ended in different forms in HSE06 and r²SCAN, so part of their difference is one of structure.", "HSE06": 0.27, "HISS": 0.72, "TASK": -0.24, "r²SCAN": -0.17}], "agreement": {"margin": 0.05, "HISS against HSE06": {"on_each_member's_sign": {"agree": 2, "disagree": 0}, "on_each_pair's_order": {"agree": 1, "disagree": 0}, "mean_difference": 0.435, "mean_absolute_difference_as_percent_of_the_mean_size": 37.0, "mean_absolute_difference_in_changes_between_members_as_percent_of_their_mean_size": 1.7}, "TASK against HSE06": {"on_each_member's_sign": {"agree": 1, "disagree": 1}, "on_each_pair's_order": {"agree": 1, "disagree": 0}, "mean_difference": -0.43, "mean_absolute_difference_as_percent_of_the_mean_size": 36.6, "mean_absolute_difference_in_changes_between_members_as_percent_of_their_mean_size": 8.8}, "r²SCAN against HSE06": {"on_each_member's_sign": {"agree": 1, "disagree": 1}, "on_each_pair's_order": {"agree": 1, "disagree": 0}, "mean_difference": -0.51, "mean_absolute_difference_as_percent_of_the_mean_size": 43.4, "mean_absolute_difference_in_changes_between_members_as_percent_of_their_mean_size": 7.7}}}, {"quantity": "the level +3/+1 with the passivant, in eV over the valence edge of Al₀.₂₅Ga₀.₇₅N", "methods_and_checks": ["Plane-wave PAW DFT, with waves that fade out about a cutoff of 510 eV and end at 561, the one k-point (¼, ¼, ¼) and 0.01 eV of Gaussian smearing. The meta-GGA r²SCAN and the screened hybrid HSE06 each relaxed all the atoms, at a fixed lattice. The learned potential PET-MAD proposed the forms. Each defect is in its lowest held charge, and a group such as OH is whole unless a note says otherwise. A layer's band edges are calculated apart, in the same functional on a k-mesh, and lined up by the potential at its inner atoms. They are the bulk material's, and lack a thin layer's confinement, though a monolayer's are those of the lone sheet. A crystal's have r²SCAN's shift from spin–orbit coupling, which nothing else has, and a glass's lie in the tails of its bands. Against 10 measured activation energies of H₂'s reaction with dangling bonds and of the H's loss, with zero-point terms, HSE06 was 0.35 eV off on average (16% of their size). That missed our marks, but beat predicting no change between like cases. The others' mean misses were: HISS 0.36 eV (17%), r²SCAN 0.39 eV (18%). At the Si and Ge of a channel, its barriers counted from H₂ in the gas were on average 0.33 eV too low (21%), and its energies to free an H atom 0.48 eV too high (18%). Some of the measured barriers count from H₂ dissolved in the oxide, which could move that first error by 0.1 eV (6%) either way. Those are all in Si, SiGe, SiC or SiO₂, and no other material's, passivant's or step's energy was checked. r²SCAN's anharmonic X–H stretches were on average 2.6% from 12 measured ones, some of them on free surfaces. That failed our check, as it did no better between like cases than predicting no change. Against 10 measured levels of dangling bonds at Si and SiC under SiO₂, HSE06 was 0.58 eV off on average (28% of the gap). That failed our check, as it did no better between like cases than predicting no change. On Si its +1/0 levels were on average 0.31 eV too low (28%), and its 0/−1 levels 0.13 eV too high (12%). On SiC those of a C adatom over a second-layer C, which may not be the measured centre, were 2.01 eV too high (62%). On the hollow site, which was tried afterwards, its +1/0 level was 0.43 eV too low (13%), and its 0/−1 level 0.92 eV too high (28%). Against 46 measured levels of main-group defects in bulk crystals, placed in the middle of such stacks' channels, HSE06 gave a value for 43, and was 0.13 eV off on average (7% of the gap). That missed our marks, but beat predicting no change between like cases. Against 24 measured levels of transition metals placed likewise, HSE06 was 0.18 eV off on average (13% of the gap). That passed our check. Against 9 measured levels in insulators, which are less surely assigned, HSE06 gave a value for 7, and was 0.54 eV off on average (8% of the insulator's calculated gap), mostly too low. That missed our marks, but beat predicting no change between like cases. Against 36 measured valence offsets at insulators, HSE06 was 0.73 eV off on average (36% of their size), mostly too low. That missed our marks, but beat predicting no change between like cases. HSE06's isotropic hyperfine couplings were a median of 22% from 9 measured ones. That missed our marks, but beat predicting no change between like cases. For Si₃N₄ on the polar faces of Al₀.₂₅Ga₀.₇₅N, the HSE06 barrier for holes from Al₀.₂₅Ga₀.₇₅N into amorphous Si₃N₄, at its (0001) face, is 0.83 eV (19% of the latter layer's calculated gap) under one laboratory's measurement. For Si₃N₄ on the polar faces of Al₀.₂₅Ga₀.₇₅N, the HSE06 barrier for electrons from Al₀.₂₅Ga₀.₇₅N into amorphous Si₃N₄, at its (0001) face, is 0.70 eV (94%) over one laboratory's measurement. At the nitride's K centre (a dangling bond on Si with three N behind it), HSE06 had the neutral's spin on that Si, as measured, at 6 of 6 sites, and the measured negative U at 2 of 6 sites (with no value at 1). The mean of its two levels was 1.22 eV too low (27% of the gap). This is no independent check. "], "members": [{"member": "2 H", "note": "With the passivant: In HSE06's charge +3 one of the stack's own H atoms has left its bond (N151–H152), which makes another defect. Its energy and levels include that reaction.", "HSE06": 1.51, "HISS": 1.86, "TASK": 0.95, "r²SCAN": 0.92}, {"member": "H and F", "HSE06": 1.64, "HISS": 1.95, "TASK": 1.15, "r²SCAN": 1.02}], "agreement": {"margin": 0.05, "HISS against HSE06": {"on_each_member's_sign": {"agree": 2, "disagree": 0}, "on_each_pair's_order": {"agree": 1, "disagree": 0}, "mean_difference": 0.33, "mean_absolute_difference_as_percent_of_the_mean_size": 21.0, "mean_absolute_difference_in_changes_between_members_as_percent_of_their_mean_size": 30.8}, "TASK against HSE06": {"on_each_member's_sign": {"agree": 2, "disagree": 0}, "on_each_pair's_order": {"agree": 1, "disagree": 0}, "mean_difference": -0.525, "mean_absolute_difference_as_percent_of_the_mean_size": 33.3, "mean_absolute_difference_in_changes_between_members_as_percent_of_their_mean_size": 53.8}, "r²SCAN against HSE06": {"on_each_member's_sign": {"agree": 2, "disagree": 0}, "on_each_pair's_order": {"agree": 1, "disagree": 0}, "mean_difference": -0.605, "mean_absolute_difference_as_percent_of_the_mean_size": 38.4, "mean_absolute_difference_in_changes_between_members_as_percent_of_their_mean_size": 23.1}}}, {"quantity": "the level +2/+1 with the passivant, in eV over the valence edge of Al₀.₂₅Ga₀.₇₅N", "methods_and_checks": ["Plane-wave PAW DFT, with waves that fade out about a cutoff of 510 eV and end at 561, the one k-point (¼, ¼, ¼) and 0.01 eV of Gaussian smearing. The meta-GGA r²SCAN and the screened hybrid HSE06 each relaxed all the atoms, at a fixed lattice. The learned potential PET-MAD proposed the forms. Each defect is in its lowest held charge, and a group such as OH is whole unless a note says otherwise. A layer's band edges are calculated apart, in the same functional on a k-mesh, and lined up by the potential at its inner atoms. They are the bulk material's, and lack a thin layer's confinement, though a monolayer's are those of the lone sheet. A crystal's have r²SCAN's shift from spin–orbit coupling, which nothing else has, and a glass's lie in the tails of its bands. Against 10 measured activation energies of H₂'s reaction with dangling bonds and of the H's loss, with zero-point terms, HSE06 was 0.35 eV off on average (16% of their size). That missed our marks, but beat predicting no change between like cases. The others' mean misses were: HISS 0.36 eV (17%), r²SCAN 0.39 eV (18%). At the Si and Ge of a channel, its barriers counted from H₂ in the gas were on average 0.33 eV too low (21%), and its energies to free an H atom 0.48 eV too high (18%). Some of the measured barriers count from H₂ dissolved in the oxide, which could move that first error by 0.1 eV (6%) either way. Those are all in Si, SiGe, SiC or SiO₂, and no other material's, passivant's or step's energy was checked. r²SCAN's anharmonic X–H stretches were on average 2.6% from 12 measured ones, some of them on free surfaces. That failed our check, as it did no better between like cases than predicting no change. Against 10 measured levels of dangling bonds at Si and SiC under SiO₂, HSE06 was 0.58 eV off on average (28% of the gap). That failed our check, as it did no better between like cases than predicting no change. On Si its +1/0 levels were on average 0.31 eV too low (28%), and its 0/−1 levels 0.13 eV too high (12%). On SiC those of a C adatom over a second-layer C, which may not be the measured centre, were 2.01 eV too high (62%). On the hollow site, which was tried afterwards, its +1/0 level was 0.43 eV too low (13%), and its 0/−1 level 0.92 eV too high (28%). Against 46 measured levels of main-group defects in bulk crystals, placed in the middle of such stacks' channels, HSE06 gave a value for 43, and was 0.13 eV off on average (7% of the gap). That missed our marks, but beat predicting no change between like cases. Against 24 measured levels of transition metals placed likewise, HSE06 was 0.18 eV off on average (13% of the gap). That passed our check. Against 9 measured levels in insulators, which are less surely assigned, HSE06 gave a value for 7, and was 0.54 eV off on average (8% of the insulator's calculated gap), mostly too low. That missed our marks, but beat predicting no change between like cases. Against 36 measured valence offsets at insulators, HSE06 was 0.73 eV off on average (36% of their size), mostly too low. That missed our marks, but beat predicting no change between like cases. HSE06's isotropic hyperfine couplings were a median of 22% from 9 measured ones. That missed our marks, but beat predicting no change between like cases. For Si₃N₄ on the polar faces of Al₀.₂₅Ga₀.₇₅N, the HSE06 barrier for holes from Al₀.₂₅Ga₀.₇₅N into amorphous Si₃N₄, at its (0001) face, is 0.83 eV (19% of the latter layer's calculated gap) under one laboratory's measurement. For Si₃N₄ on the polar faces of Al₀.₂₅Ga₀.₇₅N, the HSE06 barrier for electrons from Al₀.₂₅Ga₀.₇₅N into amorphous Si₃N₄, at its (0001) face, is 0.70 eV (94%) over one laboratory's measurement. At the nitride's K centre (a dangling bond on Si with three N behind it), HSE06 had the neutral's spin on that Si, as measured, at 6 of 6 sites, and the measured negative U at 2 of 6 sites (with no value at 1). The mean of its two levels was 1.22 eV too low (27% of the gap). This is no independent check. "], "members": [{"member": "2 H", "note": "In HSE06 these two charges are never the lowest together. With the passivant: In HSE06's charge +3 one of the stack's own H atoms has left its bond (N151–H152), which makes another defect. Its energy and levels include that reaction.", "HSE06": 0.94, "HISS": 1.21, "TASK": 0.17, "r²SCAN": 0.35}, {"member": "Cl", "note": "In HSE06 these two charges are never the lowest together. With the passivant: In HSE06 these atoms have left their sites in the clean stack, by up to 1.5 Å: in charge 0, Cl293. The energies and levels of such a charge include that rearrangement. With the passivant: In charge 0 the atoms ended in different forms in HSE06 and r²SCAN, so part of their difference is one of structure.", "HSE06": 3.47, "HISS": 3.92, "TASK": 3.35, "r²SCAN": 2.88}, {"member": "F", "note": "In HSE06 these two charges are never the lowest together.", "HSE06": 2.82, "HISS": 3.15, "TASK": 2.59, "r²SCAN": 2.16}, {"member": "H", "note": "In HSE06 these two charges are never the lowest together. In HSE06's charge +4 the passivant has left the vacancy's neighbours, and bonds only to N269. That charge's energies and levels are those of the open vacancy with the passivant beside it. In HSE06's charge +3 the passivant has left the vacancy's neighbours, and bonds only to N269. That charge's energies and levels are those of the open vacancy with the passivant beside it. In HSE06's charge +2 the passivant has left the vacancy's neighbours, and bonds only to N276. That charge's energies and levels are those of the open vacancy with the passivant beside it. In HSE06's charge +1 the passivant has left the vacancy's neighbours, and bonds only to N276. That charge's energies and levels are those of the open vacancy with the passivant beside it. With the passivant: In charge +2 the atoms ended in different forms in HSE06 and r²SCAN, so part of their difference is one of structure.", "HSE06": 2.28, "HISS": 2.74, "TASK": 1.89, "r²SCAN": 1.68}, {"member": "OH", "note": "In HSE06 these two charges are never the lowest together. In HSE06's charge +2 the group has come apart, as H294 has left it. In HSE06's charge +1 the group has come apart, as H294 has left it. In HSE06's charge 0 the group has come apart, as H294 has left it. With the passivant: In HSE06's charge 0 one of the stack's own H atoms has left its bond (N155–H156), which makes another defect. Its energy and levels include that reaction.", "HSE06": 3.05, "HISS": 3.51, "TASK": 2.63, "r²SCAN": 2.41}], "agreement": {"margin": 0.05, "HISS against HSE06": {"on_each_member's_sign": {"agree": 5, "disagree": 0}, "on_each_pair's_order": {"agree": 10, "disagree": 0}, "mean_difference": 0.394, "mean_absolute_difference_as_percent_of_the_mean_size": 15.7, "mean_absolute_difference_in_changes_between_members_as_percent_of_their_mean_size": 8.7}, "TASK against HSE06": {"on_each_member's_sign": {"agree": 5, "disagree": 0}, "on_each_pair's_order": {"agree": 9, "disagree": 0, "too_close_to_tell": 1}, "mean_difference": -0.386, "mean_absolute_difference_as_percent_of_the_mean_size": 15.4, "mean_absolute_difference_in_changes_between_members_as_percent_of_their_mean_size": 25.6}, "r²SCAN against HSE06": {"on_each_member's_sign": {"agree": 5, "disagree": 0}, "on_each_pair's_order": {"agree": 10, "disagree": 0}, "mean_difference": -0.616, "mean_absolute_difference_as_percent_of_the_mean_size": 24.5, "mean_absolute_difference_in_changes_between_members_as_percent_of_their_mean_size": 3.3}}}, {"quantity": "the level +1/0 with the passivant, in eV over the valence edge of Al₀.₂₅Ga₀.₇₅N", "methods_and_checks": ["Plane-wave PAW DFT, with waves that fade out about a cutoff of 510 eV and end at 561, the one k-point (¼, ¼, ¼) and 0.01 eV of Gaussian smearing. The meta-GGA r²SCAN and the screened hybrid HSE06 each relaxed all the atoms, at a fixed lattice. The learned potential PET-MAD proposed the forms. Each defect is in its lowest held charge, and a group such as OH is whole unless a note says otherwise. A layer's band edges are calculated apart, in the same functional on a k-mesh, and lined up by the potential at its inner atoms. They are the bulk material's, and lack a thin layer's confinement, though a monolayer's are those of the lone sheet. A crystal's have r²SCAN's shift from spin–orbit coupling, which nothing else has, and a glass's lie in the tails of its bands. Against 10 measured activation energies of H₂'s reaction with dangling bonds and of the H's loss, with zero-point terms, HSE06 was 0.35 eV off on average (16% of their size). That missed our marks, but beat predicting no change between like cases. The others' mean misses were: HISS 0.36 eV (17%), r²SCAN 0.39 eV (18%). At the Si and Ge of a channel, its barriers counted from H₂ in the gas were on average 0.33 eV too low (21%), and its energies to free an H atom 0.48 eV too high (18%). Some of the measured barriers count from H₂ dissolved in the oxide, which could move that first error by 0.1 eV (6%) either way. Those are all in Si, SiGe, SiC or SiO₂, and no other material's, passivant's or step's energy was checked. r²SCAN's anharmonic X–H stretches were on average 2.6% from 12 measured ones, some of them on free surfaces. That failed our check, as it did no better between like cases than predicting no change. Against 10 measured levels of dangling bonds at Si and SiC under SiO₂, HSE06 was 0.58 eV off on average (28% of the gap). That failed our check, as it did no better between like cases than predicting no change. On Si its +1/0 levels were on average 0.31 eV too low (28%), and its 0/−1 levels 0.13 eV too high (12%). On SiC those of a C adatom over a second-layer C, which may not be the measured centre, were 2.01 eV too high (62%). On the hollow site, which was tried afterwards, its +1/0 level was 0.43 eV too low (13%), and its 0/−1 level 0.92 eV too high (28%). Against 46 measured levels of main-group defects in bulk crystals, placed in the middle of such stacks' channels, HSE06 gave a value for 43, and was 0.13 eV off on average (7% of the gap). That missed our marks, but beat predicting no change between like cases. Against 24 measured levels of transition metals placed likewise, HSE06 was 0.18 eV off on average (13% of the gap). That passed our check. Against 9 measured levels in insulators, which are less surely assigned, HSE06 gave a value for 7, and was 0.54 eV off on average (8% of the insulator's calculated gap), mostly too low. That missed our marks, but beat predicting no change between like cases. Against 36 measured valence offsets at insulators, HSE06 was 0.73 eV off on average (36% of their size), mostly too low. That missed our marks, but beat predicting no change between like cases. HSE06's isotropic hyperfine couplings were a median of 22% from 9 measured ones. That missed our marks, but beat predicting no change between like cases. For Si₃N₄ on the polar faces of Al₀.₂₅Ga₀.₇₅N, the HSE06 barrier for holes from Al₀.₂₅Ga₀.₇₅N into amorphous Si₃N₄, at its (0001) face, is 0.83 eV (19% of the latter layer's calculated gap) under one laboratory's measurement. For Si₃N₄ on the polar faces of Al₀.₂₅Ga₀.₇₅N, the HSE06 barrier for electrons from Al₀.₂₅Ga₀.₇₅N into amorphous Si₃N₄, at its (0001) face, is 0.70 eV (94%) over one laboratory's measurement. At the nitride's K centre (a dangling bond on Si with three N behind it), HSE06 had the neutral's spin on that Si, as measured, at 6 of 6 sites, and the measured negative U at 2 of 6 sites (with no value at 1). The mean of its two levels was 1.22 eV too low (27% of the gap). This is no independent check. "], "members": [{"member": "2 H", "note": "In HSE06 these two charges are never the lowest together. With the passivant: In HSE06's charge +3 one of the stack's own H atoms has left its bond (N151–H152), which makes another defect. Its energy and levels include that reaction.", "HSE06": 3.97, "HISS": 4.52, "TASK": 3.73, "r²SCAN": 3.35}, {"member": "Cl", "note": "In HSE06 these two charges are never the lowest together. With the passivant: In HSE06 these atoms have left their sites in the clean stack, by up to 1.5 Å: in charge 0, Cl293. The energies and levels of such a charge include that rearrangement. With the passivant: In charge 0 the atoms ended in different forms in HSE06 and r²SCAN, so part of their difference is one of structure.", "HSE06": 2.68, "HISS": 3.23, "TASK": 2.45, "r²SCAN": 2.18}, {"member": "F", "note": "In HSE06 these two charges are never the lowest together.", "HSE06": 2.15, "HISS": 2.71, "TASK": 1.8, "r²SCAN": 1.65}, {"member": "H", "note": "In HSE06 these two charges are never the lowest together. In HSE06's charge +4 the passivant has left the vacancy's neighbours, and bonds only to N269. That charge's energies and levels are those of the open vacancy with the passivant beside it. In HSE06's charge +3 the passivant has left the vacancy's neighbours, and bonds only to N269. That charge's energies and levels are those of the open vacancy with the passivant beside it. In HSE06's charge +2 the passivant has left the vacancy's neighbours, and bonds only to N276. That charge's energies and levels are those of the open vacancy with the passivant beside it. In HSE06's charge +1 the passivant has left the vacancy's neighbours, and bonds only to N276. That charge's energies and levels are those of the open vacancy with the passivant beside it. With the passivant: In charge +2 the atoms ended in different forms in HSE06 and r²SCAN, so part of their difference is one of structure.", "HSE06": 2.28, "HISS": 2.62, "TASK": 1.51, "r²SCAN": 1.68}, {"member": "OH", "note": "In HSE06 these two charges are never the lowest together. In HSE06's charge +2 the group has come apart, as H294 has left it. In HSE06's charge +1 the group has come apart, as H294 has left it. In HSE06's charge 0 the group has come apart, as H294 has left it. With the passivant: In HSE06's charge 0 one of the stack's own H atoms has left its bond (N155–H156), which makes another defect. Its energy and levels include that reaction.", "HSE06": 2.0, "HISS": 2.47, "TASK": 1.25, "r²SCAN": 1.3}], "agreement": {"margin": 0.05, "HISS against HSE06": {"on_each_member's_sign": {"agree": 5, "disagree": 0}, "on_each_pair's_order": {"agree": 9, "disagree": 1}, "mean_difference": 0.494, "mean_absolute_difference_as_percent_of_the_mean_size": 18.9, "mean_absolute_difference_in_changes_between_members_as_percent_of_their_mean_size": 11.6}, "TASK against HSE06": {"on_each_member's_sign": {"agree": 5, "disagree": 0}, "on_each_pair's_order": {"agree": 9, "disagree": 1}, "mean_difference": -0.468, "mean_absolute_difference_as_percent_of_the_mean_size": 17.9, "mean_absolute_difference_in_changes_between_members_as_percent_of_their_mean_size": 35.6}, "r²SCAN against HSE06": {"on_each_member's_sign": {"agree": 5, "disagree": 0}, "on_each_pair's_order": {"agree": 9, "disagree": 0, "too_close_to_tell": 1}, "mean_difference": -0.584, "mean_absolute_difference_as_percent_of_the_mean_size": 22.3, "mean_absolute_difference_in_changes_between_members_as_percent_of_their_mean_size": 11.6}}}, {"quantity": "the level +2/0 with the passivant, in eV over the valence edge of Al₀.₂₅Ga₀.₇₅N", "methods_and_checks": ["Plane-wave PAW DFT, with waves that fade out about a cutoff of 510 eV and end at 561, the one k-point (¼, ¼, ¼) and 0.01 eV of Gaussian smearing. The meta-GGA r²SCAN and the screened hybrid HSE06 each relaxed all the atoms, at a fixed lattice. The learned potential PET-MAD proposed the forms. Each defect is in its lowest held charge, and a group such as OH is whole unless a note says otherwise. A layer's band edges are calculated apart, in the same functional on a k-mesh, and lined up by the potential at its inner atoms. They are the bulk material's, and lack a thin layer's confinement, though a monolayer's are those of the lone sheet. A crystal's have r²SCAN's shift from spin–orbit coupling, which nothing else has, and a glass's lie in the tails of its bands. Against 10 measured activation energies of H₂'s reaction with dangling bonds and of the H's loss, with zero-point terms, HSE06 was 0.35 eV off on average (16% of their size). That missed our marks, but beat predicting no change between like cases. The others' mean misses were: HISS 0.36 eV (17%), r²SCAN 0.39 eV (18%). At the Si and Ge of a channel, its barriers counted from H₂ in the gas were on average 0.33 eV too low (21%), and its energies to free an H atom 0.48 eV too high (18%). Some of the measured barriers count from H₂ dissolved in the oxide, which could move that first error by 0.1 eV (6%) either way. Those are all in Si, SiGe, SiC or SiO₂, and no other material's, passivant's or step's energy was checked. r²SCAN's anharmonic X–H stretches were on average 2.6% from 12 measured ones, some of them on free surfaces. That failed our check, as it did no better between like cases than predicting no change. Against 10 measured levels of dangling bonds at Si and SiC under SiO₂, HSE06 was 0.58 eV off on average (28% of the gap). That failed our check, as it did no better between like cases than predicting no change. On Si its +1/0 levels were on average 0.31 eV too low (28%), and its 0/−1 levels 0.13 eV too high (12%). On SiC those of a C adatom over a second-layer C, which may not be the measured centre, were 2.01 eV too high (62%). On the hollow site, which was tried afterwards, its +1/0 level was 0.43 eV too low (13%), and its 0/−1 level 0.92 eV too high (28%). Against 46 measured levels of main-group defects in bulk crystals, placed in the middle of such stacks' channels, HSE06 gave a value for 43, and was 0.13 eV off on average (7% of the gap). That missed our marks, but beat predicting no change between like cases. Against 24 measured levels of transition metals placed likewise, HSE06 was 0.18 eV off on average (13% of the gap). That passed our check. Against 9 measured levels in insulators, which are less surely assigned, HSE06 gave a value for 7, and was 0.54 eV off on average (8% of the insulator's calculated gap), mostly too low. That missed our marks, but beat predicting no change between like cases. Against 36 measured valence offsets at insulators, HSE06 was 0.73 eV off on average (36% of their size), mostly too low. That missed our marks, but beat predicting no change between like cases. HSE06's isotropic hyperfine couplings were a median of 22% from 9 measured ones. That missed our marks, but beat predicting no change between like cases. For Si₃N₄ on the polar faces of Al₀.₂₅Ga₀.₇₅N, the HSE06 barrier for holes from Al₀.₂₅Ga₀.₇₅N into amorphous Si₃N₄, at its (0001) face, is 0.83 eV (19% of the latter layer's calculated gap) under one laboratory's measurement. For Si₃N₄ on the polar faces of Al₀.₂₅Ga₀.₇₅N, the HSE06 barrier for electrons from Al₀.₂₅Ga₀.₇₅N into amorphous Si₃N₄, at its (0001) face, is 0.70 eV (94%) over one laboratory's measurement. At the nitride's K centre (a dangling bond on Si with three N behind it), HSE06 had the neutral's spin on that Si, as measured, at 6 of 6 sites, and the measured negative U at 2 of 6 sites (with no value at 1). The mean of its two levels was 1.22 eV too low (27% of the gap). This is no independent check. "], "members": [{"member": "Cl", "note": "With the passivant: In HSE06 these atoms have left their sites in the clean stack, by up to 1.5 Å: in charge 0, Cl293. The energies and levels of such a charge include that rearrangement. With the passivant: In charge 0 the atoms ended in different forms in HSE06 and r²SCAN, so part of their difference is one of structure.", "HSE06": 3.08, "HISS": 3.57, "TASK": 2.9, "r²SCAN": 2.53}, {"member": "F", "HSE06": 2.48, "HISS": 2.93, "TASK": 2.2, "r²SCAN": 1.9}, {"member": "H", "note": "In HSE06's charge +4 the passivant has left the vacancy's neighbours, and bonds only to N269. That charge's energies and levels are those of the open vacancy with the passivant beside it. In HSE06's charge +3 the passivant has left the vacancy's neighbours, and bonds only to N269. That charge's energies and levels are those of the open vacancy with the passivant beside it. In HSE06's charge +2 the passivant has left the vacancy's neighbours, and bonds only to N276. That charge's energies and levels are those of the open vacancy with the passivant beside it. In HSE06's charge +1 the passivant has left the vacancy's neighbours, and bonds only to N276. That charge's energies and levels are those of the open vacancy with the passivant beside it. With the passivant: In charge +2 the atoms ended in different forms in HSE06 and r²SCAN, so part of their difference is one of structure.", "HSE06": 2.28, "HISS": 2.68, "TASK": 1.7, "r²SCAN": 1.68}, {"member": "OH", "note": "In HSE06's charge +2 the group has come apart, as H294 has left it. In HSE06's charge +1 the group has come apart, as H294 has left it. In HSE06's charge 0 the group has come apart, as H294 has left it. With the passivant: In HSE06's charge 0 one of the stack's own H atoms has left its bond (N155–H156), which makes another defect. Its energy and levels include that reaction.", "HSE06": 2.53, "HISS": 2.99, "TASK": 1.94, "r²SCAN": 1.86}], "agreement": {"margin": 0.05, "HISS against HSE06": {"on_each_member's_sign": {"agree": 4, "disagree": 0}, "on_each_pair's_order": {"agree": 5, "disagree": 0, "too_close_to_tell": 1}, "mean_difference": 0.45, "mean_absolute_difference_as_percent_of_the_mean_size": 17.4, "mean_absolute_difference_in_changes_between_members_as_percent_of_their_mean_size": 11.4}, "TASK against HSE06": {"on_each_member's_sign": {"agree": 4, "disagree": 0}, "on_each_pair's_order": {"agree": 5, "disagree": 0, "too_close_to_tell": 1}, "mean_difference": -0.407, "mean_absolute_difference_as_percent_of_the_mean_size": 15.7, "mean_absolute_difference_in_changes_between_members_as_percent_of_their_mean_size": 62.4}, "r²SCAN against HSE06": {"on_each_member's_sign": {"agree": 4, "disagree": 0}, "on_each_pair's_order": {"agree": 5, "disagree": 0, "too_close_to_tell": 1}, "mean_difference": -0.6, "mean_absolute_difference_as_percent_of_the_mean_size": 23.1, "mean_absolute_difference_in_changes_between_members_as_percent_of_their_mean_size": 15.5}}}]}